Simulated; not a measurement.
{"formula": "YNiGe3", "space_group": "Cmmm", "property": "relaxed structure and ground state", "method": {"name": "r²SCAN+D4", "program": "dft", "in_general": "The crystal is relaxed with density functional theory in a plane-wave PAW code, using r²SCAN+D4, with spin. That is r²SCAN, a meta-GGA functional, with the D4 correction for dispersion forces. DFT starts from a learned potential's guess (PET-MAD or PET-OMat) where that lies near the starting structure, and from the starting structure too where the guess goes far. A few collinear magnetic orders are tried wherever a moment survives, and the relaxation keeps the starting symmetry unless such an order lowers it. All this is at 0 K, for perfectly ordered crystals, without zero-point energy, spin–orbit coupling or a Hubbard U. D4 adds an attraction between pairs of atoms, whose strength goes by their elements, their numbers of neighbours and their estimated charges, and a term for triples. For many elements the pairs' strength can change abruptly with the number of neighbours, which put steps of up to 40 meV per atom in the energies of their measured crystals as we scaled the cells. Such steps turned up with Be, Na, Mg, K, Ca, Cr, Mn, Fe, Co, Ni, Rb, Sr, Tc, Ru, Pd, In, Sn, Cs, Ba, Eu, Re, Os, Tl and Pb, though seldom with some of them. Smaller ones, of up to about 7 meV per atom, also turned up with some of the other elements, most often Mo and W."}, "notes": ["The dispersion term of r²SCAN+D4 can change abruptly with an atom's number of neighbours. As we scaled measured crystals' cells, this put steps of up to 12 meV per atom in the energies of some with Ni. We didn't check this crystal or its elements' references for such a step. One could make its cell and energy wrong."], "values": {"volume_Å3_per_atom": 17.69, "density_g_per_cm3": 6.86, "formation_energy_eV_per_atom": -0.621, "band_gap_eV": 0.0, "magnetic_order": "none"}, "structure": {"cell": {"a": 4.059, "b": 21.435, "c": 4.066}, "sites": [["Y", "4i", 0, 0.1685, 0], ["Ni", "4j", 0, 0.3899, 0.5], ["Ge", "4i", 0, 0.4429, 0], ["Ge", "4j", 0, 0.0573, 0.5], ["Ge", "4j", 0, 0.2837, 0.5]], "relaxed_in": "r²SCAN+D4", "starting_structure": "a calculated one from the Materials Project", "before_relaxation": {"space_group": "Cmmm", "cell": {"a": 4.066, "b": 21.508, "c": 4.088}, "sites": [["Y", "4i", 0, 0.1687, 0], ["Ni", "4j", 0, 0.39, 0.5], ["Ge", "4i", 0, 0.4427, 0], ["Ge", "4j", 0, 0.0573, 0.5], ["Ge", "4j", 0, 0.2839, 0.5]]}}, "notes_on_the_results": {"notes": ["Relaxed YNiGe₃: space group Cmmm, 10 atoms in the primitive cell, 17.69 Å³ per atom, 6.86 g/cm³", "Neighbours: Y has 10 Ge (4 at 3.05, 4 at 3.13 and 2 at 3.20 Å) and 4 Ni at 3.13 Å. Ni has 5 Ge (1 at 2.28, 2 at 2.32 and 2 at 2.33 Å) and 4 Y at 3.13 Å. Ge1 has 2 Ni at 2.33 Å, 1 Ge at 2.45 Å and 2 Y at 3.13 Å [4 more Ge at 2.87 Å]. Ge2 has 2 Ni at 2.32 Å, 1 Ge at 2.46 Å and 2 Y at 3.13 Å [4 more Ge at 2.87 Å]. Ge3 has 1 Ni at 2.28 Å, 2 Ge at 2.49 Å and 6 Y (4 at 3.05 and 2 at 3.20 Å).", "Formation energy: −0.621 eV per atom, from hcp Y (space group P6_3/mmc, ferromagnetic in r²SCAN+D4, unlike the real metal; the moments lower it by about 40 meV per atom), ferromagnetic fcc Ni (space group Fm-3m) and Ge (space group Fd-3m).", "Magnetism: no moments. No lower state came from starting with parallel or opposed spins.", "Band gap (r²SCAN+D4): none, so it is a metal. The density of states at the Fermi level, averaged over about 0.1 eV, is 0.25 per eV per atom."]}, "run_times": {"this_calculation": ["r²SCAN+D4 single point, 10 runs (10 atoms): from 8 s (243 k-points, light settings) to 23 s (243 k-points, spin-polarised, light settings) on 4 vCPUs (AMD EPYC), summing to 2.4 min.", "r²SCAN+D4 single point, 4 runs (20 atoms, spin-polarised, light settings): from 11 s to 18 s (both of those: 135 k-points) on 16 vCPUs, summing to 57 s.", "r²SCAN+D4 relaxation (10 atoms, 243 k-points, 6 steps): 14 s on 16 vCPUs (AMD EPYC).", "r²SCAN+D4 single point with band energies (10 atoms, 240 k-points, bands at 254 k-points): 11 s on 16 vCPUs (AMD EPYC).", "Together these used 32 vCPU-minutes."]}}